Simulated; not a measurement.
{"subject": "Diffusion of one Co adatom on monolayer MoTe₂", "series": ["Adatoms on monolayer MoTe₂, in which the adatom changes", "Co adatoms on free-standing monolayers, in which the monolayer changes"], "substrate": "The cell has Mo₁₆Te₃₂ and one adatom, in 14.16 × 14.16 Å at 60°, and is 19.1 Å high. The sheet is free-standing, with no atom held, and its unstrained r²SCAN+rVV10 lattice constant is 3.540 Å. The clean slab was relaxed in each semilocal method, also from one random shake, which found nothing lower by over 0.02 eV.", "method": {"r²SCAN+rVV10": "Plane-wave PAW in the DFT code, with a cutoff of 510 eV (the middle of a smooth one), 2 × 2 k-points centred on Γ, Gaussian smearing of 0.01 eV extrapolated to zero, and a dipole correction. Spin is collinear, with a free moment. Each site and saddle is converged to 0.03 eV/Å on DFT's own forces, and each saddle's DFT curvature along its path is negative or nearly zero, unless a doubt says otherwise. Forces had an SCF tolerance of 1e-6 eV an atom, which is looser than the default. Each energy had the default, and the program's search for lower electronic states.", "rev-vdW-DF2": "Converged in the same way at its own lattice constant (-0.0%), with a cutoff of 420 eV. Its points began at r²SCAN+rVV10's, and it had no search of its own for other sites or paths.", "PBEsol": "Converged in the same way at its own lattice constant (-1.4%), with a cutoff of 420 eV. Its points began at r²SCAN+rVV10's, and it had no search of its own for other sites or paths.", "HSE06+D3(BJ)": "Single points on r²SCAN+rVV10's structures, at 420 eV, with the search for lower electronic states. D3 has its published weights, under which its coefficients can jump along a path, so the barriers are HSE06's without it. Only each route's highest saddle was repeated.", "search": "The learned potential PET-OMat-S v1.0.0, corrected to this case's 33 r²SCAN+rVV10 points, proposed the structures. From 8 unlike places it found 2 sites and traced 2 paths between sites. Exchange with the surface's atoms isn't covered. Every energy here is DFT's, but which sites a saddle joins, and the stability of each point in other directions, rest on that corrected potential.", "left_out": "The energies have no zero-point or thermal part, and no spin–orbit coupling. The cell is neutral, and the surface has no defects but those named."}, "known_errors": ["Against 87 measured barriers on flat faces, mostly of metals, r²SCAN+rVV10's median error is 26% (0.08 eV), more often too high than too low, which misses our mark of 20%. Between cases that share an adatom or a substrate and differ by over 0.1 eV, it has the right order in 169 of 186 pairs, with a mean error of 47% of the mean difference. The measurements have errors too, and those of different laboratories sometimes differ severalfold. Only 9 of them aren't on metals (Ge(001), Si(001), TiO2(110), graphene), and there the median error is 31% (0.09 eV), or 26% in PBEsol.", "Against 26 measured adsorption energies of metal atoms, nearly all on metals, r²SCAN+rVV10's median error is 26% (0.53 eV; always guessing the measured median gives 15%), and it binds too strongly in 21. That misses our mark of 10%.", "A harder search from other starts, begun on another potential, was made for 10 random cases of this sort. It changed 1 of 8 barriers by over 0.03 eV (+0.03 eV), and 1 more had a value in only one of the searches. Rearranged structures are only met by chance, and it met one over 0.1 eV below the usual search's lowest in none of those cases. In one its lowest site was 0.4 eV (15%) higher.", "In 5 random cases on sheets, a wider cell changed barriers by a mean of 0.01 eV (2% of their mean size) and at most 0.02 eV, and adsorption energies by a mean of 0.03 eV (1% of their mean size) and at most 0.08 eV. In 1 case the larger cell gave no barrier."], "meanings": "An adsorption energy is from the clean slab and the free atom, and is negative where the atom binds. A barrier for hopping is the highest saddle on the lowest route that was found from the adatom's lowest site to a copy of it, less that site's energy. A structure counts as rearranged, and not as a site, if an atom of the slab has left its place, or if the adatom lies over 2 Å below where it would touch the slab from above (by covalent radii).", "doubts": ["Some of these results are doubtful; see the notes after them."], "energies_eV": {"barrier for hopping, in the easiest direction": {"r²SCAN+rVV10": 0.667, "rev-vdW-DF2": 1.103, "PBEsol": 1.368, "HSE06": 0.102}, "adsorption energy": {"r²SCAN+rVV10": -2.013, "rev-vdW-DF2": -2.351, "PBEsol": -2.959, "HSE06+D3(BJ)": -1.292}, "adsorption energy in the rearranged structure": {"r²SCAN+rVV10": -3.435}}, "agreement_between_methods": ["The barrier for hopping spans 1.266 eV among these 4 methods, or 156% of their mean size.", "The adsorption energy spans 1.667 eV among these 4 methods, or 77% of their mean size.", "They agree on the sign of each energy that more than one of them gives."], "rates_per_second": {"about": "At 25, 100, 250 and 400 °C, for crossing one copy of that saddle from the site that its barrier counts from, by transition-state theory with no tunnelling or recrossing. Every method takes r²SCAN+rVV10's prefactors, which treat the adatom alone, on a held slab, as a quantum harmonic oscillator. The prefactors haven't been checked against measurements, and an error of 0.1 eV in a barrier changes a rate 49-fold at 25 °C and 5.6-fold at 400 °C.", "hopping, in the easiest direction": {"prefactor": "1.8e13, 1.8e13, 1.7e13, 1.7e13 (from vibrations of 5.2, 5.4 and 6.9 THz at the site, and 2.9 and 4.1 THz across the saddle)", "note": "The barrier is under 3 kT from 250 °C in HSE06. The motion is then no longer by separate hops, and the rate is only a scale.", "r²SCAN+rVV10": "9.6e1, 1.7e4, 6.4e6, 1.7e8", "rev-vdW-DF2": "4.1e-6, 2.2e-2, 4.0e2, 9.3e4", "PBEsol": "1.4e-10, 5.9e-6, 1.1e0, 9.7e2", "HSE06": "3.4e11, 7.3e11, 1.8e12, 2.9e12", "fastest_over_slowest": "2.5e21, 1.3e17, 1.6e12, 3.0e9"}}, "routes_in_r²SCAN+rVV10": {"barrier for hopping, in the easiest direction": "Routes of this height span the whole plane. On the corrected potential one of them has 2 moves, of 2.2 and 2.2 Å, and advances by (1.8, 3.1) Å."}, "sites_and_saddles_in_r²SCAN+rVV10": {"lowest site": {"place": "the site above Mo", "nearest_neighbours_A": "1 Te at 2.36, 1 Te at 2.39, 1 Te at 2.40, 1 Mo at 2.65", "height_over_the_clean_slab's_outermost_atom_A": 0.96, "most_displaced_atom_of_the_slab": "Te, by 0.20 Å", "adatom's_Bader_charge_e": 0.12, "adatom's_Hirshfeld_moment_muB": 1.27, "cell's_moment_muB": 1.0, "highest_filled_and_lowest_empty_level_at_the_sampled_k_points_from_the_vacuum_eV": {"r²SCAN+rVV10": [-4.42, -3.78], "HSE06+D3(BJ)": [-4.24, -3.43]}, "atoms_around_the_adatom_A": "Co 0.00 0.00 0.00; Te -1.89 1.10 -0.87; Te 0.04 -2.22 -0.89; Te 1.94 1.08 -0.89; Mo 0.00 0.00 -2.65; Te -3.52 -2.07 -0.95; Te 0.03 4.09 -0.95"}, "saddle of the hop": {"energy_over_the_lowest_site_eV": 0.667, "place": "1.0 Å from a hexagon's centre", "nearest_neighbours_A": "2 Te at 2.58", "height_over_the_clean_slab's_outermost_atom_A": 1.86, "most_displaced_atom_of_the_slab": "Mo, by 0.03 Å", "adatom's_Bader_charge_e": 0.21, "adatom's_Hirshfeld_moment_muB": 2.36, "cell's_moment_muB": 3.0, "highest_filled_and_lowest_empty_level_at_the_sampled_k_points_from_the_vacuum_eV": {"r²SCAN+rVV10": [-4.16, -3.69], "HSE06+D3(BJ)": [-4.03, -3.4]}, "adatom's_rough_share_of_the_motion_along_the_path": 0.96, "atoms_around_the_adatom_A": "Co 0.00 0.00 0.00; Te -0.91 -1.51 -1.88; Te 0.86 1.56 -1.88; Te 2.61 -1.50 -1.84; Te -2.68 1.55 -1.85; Mo -0.92 0.54 -3.67"}, "other site 1": {"energy_over_the_lowest_site_eV": 0.469, "place": "a hexagon's centre", "nearest_neighbours_A": "3 Te at 2.64", "height_over_the_clean_slab's_outermost_atom_A": 1.71, "most_displaced_atom_of_the_slab": "Te, by 0.02 Å", "adatom's_Bader_charge_e": 0.24, "adatom's_Hirshfeld_moment_muB": 2.17, "cell's_moment_muB": 3.0, "highest_filled_and_lowest_empty_level_at_the_sampled_k_points_from_the_vacuum_eV": {"r²SCAN+rVV10": [-4.09, -3.64]}, "atoms_around_the_adatom_A": "Co 0.00 0.00 0.00; Te 0.00 2.02 -1.69; Te -1.75 -1.02 -1.69; Te 1.76 -1.02 -1.69; Mo -1.77 1.02 -3.50; Mo 1.78 1.02 -3.50; Mo 0.00 -2.05 -3.50"}, "rearranged structure": {"energy_over_the_lowest_site_eV": -1.421, "place": "beneath the surface", "nearest_neighbours_A": "1 Mo at 2.34, 2 Mo at 2.38, 3 Te at 2.54", "height_over_the_clean_slab's_outermost_atom_A": -2.19, "most_displaced_atom_of_the_slab": "Mo, by 0.31 Å", "adatom's_Bader_charge_e": -0.07, "adatom's_Hirshfeld_moment_muB": 0.89, "cell's_moment_muB": 1.0, "highest_filled_and_lowest_empty_level_at_the_sampled_k_points_from_the_vacuum_eV": {"r²SCAN+rVV10": [-4.84, -4.19]}, "atoms_around_the_adatom_A": "Co 0.00 0.00 0.00; Mo -1.99 1.15 0.43; Mo -0.02 -2.35 0.36; Mo 2.03 1.20 0.36; Te -1.80 -1.09 -1.42; Te 0.05 2.11 -1.42; Te 1.82 -1.05 -1.42; Te 1.73 -1.00 2.05; Te 0.02 2.04 2.11; Te -1.76 -1.04 2.11; Mo -3.58 -2.07 0.40; Mo 0.00 4.14 0.40; Mo 3.59 -2.07 0.39"}}, "clean_surface": {"band_edges_on_a_Γ_centred_3x3_mesh_from_the_vacuum_eV": {"r²SCAN+rVV10": [-5.07, -3.9], "HSE06+D3(BJ)": [-5.21, -3.7]}, "the_same_at_the_k_points_of_the_adatom's_runs,_which_can_miss_the_edges": {"r²SCAN+rVV10": [-5.17, -3.78], "HSE06+D3(BJ)": [-5.31, -3.57]}}, "free_atom": {"moment_muB": {"r²SCAN+rVV10": 3.0, "rev-vdW-DF2": 3.0, "PBEsol": 3.0, "HSE06+D3(BJ)": 3.0}}, "notes_on_the_results": {"doubts": ["The search met a structure in which the atom has gone beneath the surface, or displaced or reacted with its atoms, and which is 1.42 eV lower in r²SCAN+rVV10. So any barriers are those of a metastable adatom, and the barrier to that structure, which wasn't calculated, may be lower.", "In r²SCAN+rVV10, rev-vdW-DF2, PBEsol and HSE06+D3(BJ) the spin differs between a site and its saddle. The barrier assumes that it changes freely, and a crossing of the two states elsewhere on the path could lie higher."]}, "run_times": ["r²SCAN+rVV10 scan of a sheet's lattice constant in the DFT code (3 atoms): 17 s on 8 vCPUs (AMD EPYC).", "r²SCAN+rVV10 relaxation of a clean slab (48 atoms): 219 s on 16 vCPUs (AMD EPYC).", "search for sites and paths on the learned potential PET-OMat-S v1.0.0 (49 atoms): 36 s on 8 vCPUs (Intel Xeon).", "r²SCAN+rVV10 single points that steer the search in the DFT code, 5 runs (49 atoms): 703 to 1,180 s each on 16 vCPUs (AMD EPYC, AMD EPYC 9755, Intel Xeon).", "search for sites and paths on the learned potential PET-OMat-S v1.0.0, corrected to the DFT points so far, 4 runs (49 atoms): 68 to 248 s each on 8 vCPUs (AMD EPYC, Intel Xeon).", "r²SCAN+rVV10 points that settle a minimum, and its search for lower states, in the DFT code, 4 runs (49 atoms): 420 to 1,358 s each on 16 vCPUs (AMD EPYC, Intel Xeon).", "r²SCAN+rVV10 points that settle a saddle, and its search for lower states, in the DFT code (49 atoms): 838 s on 16 vCPUs (AMD EPYC).", "r²SCAN+rVV10 single point of a clean slab, with the search for lower states, in the DFT code (48 atoms): 861 s on 16 vCPUs (Intel Xeon).", "r²SCAN+rVV10 states of a free atom in the DFT code (1 atoms): 152 s on 8 vCPUs (AMD EPYC).", "r²SCAN+rVV10 single point of a clean slab, for its band edges, in the DFT code (48 atoms): 10 s on 32 vCPUs (Intel Xeon).", "r²SCAN+rVV10 single points for the adatom's vibrations in the DFT code, 2 runs (49 atoms): 761 to 1,048 s each on 16 vCPUs (AMD EPYC 9755, Intel Xeon).", "rev-vdW-DF2 scan of a sheet's lattice constant in the DFT code (3 atoms): 22 s on 8 vCPUs (AMD EPYC).", "rev-vdW-DF2 relaxation of a clean slab, 2 runs (48 atoms): 20 to 241 s each on 16 vCPUs (Intel Xeon 6975P-C, Intel Xeon Platinum 8488C).", "rev-vdW-DF2 single point of a clean slab, with the search for lower states, in the DFT code (48 atoms): 79 s on 16 vCPUs (AMD EPYC).", "rev-vdW-DF2 states of a free atom in the DFT code (1 atoms): 109 s on 8 vCPUs (AMD EPYC).", "rev-vdW-DF2 points that settle a minimum, and its search for lower states, in the DFT code (49 atoms): 935 s on 16 vCPUs (Intel Xeon).", "rev-vdW-DF2 points that settle a saddle, and its search for lower states, in the DFT code (49 atoms): 407 s on 16 vCPUs (Intel Xeon).", "PBEsol scan of a sheet's lattice constant in the DFT code (3 atoms): 17 s on 8 vCPUs (AMD EPYC).", "PBEsol relaxation of a clean slab, 2 runs (48 atoms): 15 to 191 s each on 16 vCPUs (AMD EPYC, Intel Xeon).", "PBEsol single point of a clean slab, with the search for lower states, in the DFT code (48 atoms): 82 s on 16 vCPUs (Intel Xeon).", "PBEsol states of a free atom in the DFT code (1 atoms): 26 s on 8 vCPUs (AMD EPYC).", "PBEsol points that settle a minimum, and its search for lower states, in the DFT code (49 atoms): 414 s on 16 vCPUs (AMD EPYC).", "PBEsol points that settle a saddle, and its search for lower states, in the DFT code (49 atoms): 568 s on 16 vCPUs (Intel Xeon).", "HSE06+D3(BJ) single point of a clean slab, with the search for lower states, in the DFT code (48 atoms): 46 s on one H100.", "HSE06+D3(BJ) states of a free atom in the DFT code (1 atoms): 49 s on 8 vCPUs (AMD EPYC).", "HSE06+D3(BJ) single point of a clean slab, for its band edges, in the DFT code (48 atoms): 9 s on one H100.", "HSE06+D3(BJ) single points, with the search for lower states, in the DFT code (49 atoms): 175 s on one H100."]}